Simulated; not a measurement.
{"subject": "Diffusion of one Y adatom on bare α-quartz SiO₂(0001), closed by siloxane bridges", "series": ["Adatoms on bare α-quartz SiO₂(0001), closed by siloxane bridges, in which the adatom changes", "Y adatoms on bare faces of compounds and semiconductors, in which the substrate changes"], "substrate": "The cell has H₁₄O₇₇Si₃₅ and one adatom, in 12.88 × 12.88 Å at 120°, and is 23.4 Å high. The slab was cut from the bulk crystal, with five planes of Si. Its lowest layers are held at the bulk's places, and their cut bonds are capped with OH. Its top was annealed with the learned potential PET-MAD-S 1.6, and r²SCAN+rVV10 then chose among several forms. Its lattice constants are r²SCAN+rVV10's. Its highest filled level lies at its back. The clean slab was relaxed in each semilocal method, also from one random shake, which found nothing lower by over 0.02 eV.", "method": {"r²SCAN+rVV10": "Plane-wave PAW in the DFT code, with a cutoff of 570 eV (the middle of a smooth one), 2 × 2 k-points centred on Γ, Gaussian smearing of 0.01 eV extrapolated to zero, and a dipole correction. Spin is collinear, with a free moment. Each site and saddle is converged to 0.03 eV/Å on DFT's own forces, and each saddle's DFT curvature along its path is negative or nearly zero, unless a doubt says otherwise. Forces had an SCF tolerance of 1e-6 eV an atom, which is looser than the default. Each energy had the default, and the program's search for lower electronic states.", "rev-vdW-DF2": "Converged in the same way in the same cell, with a cutoff of 510 eV. r²SCAN+rVV10's points didn't give its barriers, so it had a search of its own, from those paths.", "PBEsol": "Converged in the same way in the same cell, with a cutoff of 510 eV. r²SCAN+rVV10's points didn't give its barriers, so it had a search of its own, from those paths.", "HSE06+D3(BJ)": "Single points on r²SCAN+rVV10's structures, at 510 eV, with the search for lower electronic states. D3 has its published weights, under which its coefficients can jump along a path, so the barriers are HSE06's without it. Only each route's highest saddle was repeated.", "search": "The learned potential PET-MAD-S v1.6.0, corrected to this case's 381 r²SCAN+rVV10 points, proposed the structures. From 18 unlike places it found 12 sites and traced 16 paths between sites. Exchange with the surface's atoms isn't covered. Every energy here is DFT's, but which sites a saddle joins, and the stability of each point in other directions, rest on that corrected potential. Routes that stop at a minimum beneath the surface weren't sought.", "left_out": "The energies have no zero-point or thermal part, and no spin–orbit coupling. The cell is neutral, and the surface has no defects but those named."}, "known_errors": ["Against 87 measured barriers on flat faces, mostly of metals, r²SCAN+rVV10's median error is 26% (0.08 eV), more often too high than too low, which misses our mark of 20%. Between cases that share an adatom or a substrate and differ by over 0.1 eV, it has the right order in 169 of 186 pairs, with a mean error of 47% of the mean difference. The measurements have errors too, and those of different laboratories sometimes differ severalfold. Only 9 of them aren't on metals (Ge(001), Si(001), TiO2(110), graphene), and there the median error is 31% (0.09 eV), or 26% in PBEsol.", "Against 26 measured adsorption energies of metal atoms, nearly all on metals, r²SCAN+rVV10's median error is 26% (0.53 eV; always guessing the measured median gives 15%), and it binds too strongly in 21. That misses our mark of 10%.", "A harder search from other starts, begun on another potential, was made for 19 random cases of this sort (4 slower ones, on the less symmetric faces above all, had not ended, and may do worse). It changed 1 of 18 barriers by over 0.03 eV (+0.12 eV), and 3 more had a value in only one of the searches. Rearranged structures are only met by chance, and it met one over 0.1 eV below the usual search's lowest in 4 of those cases. In one its lowest site was 0.1 eV (3%) lower.", "Thicker or wider slabs of this sort weren't tried with an adatom."], "meanings": "An adsorption energy is from the clean slab and the free atom, and is negative where the atom binds. A barrier for hopping is the highest saddle on the lowest route that was found from the adatom's lowest site to a copy of it, less that site's energy. A structure counts as rearranged, and not as a site, if an atom of the slab has left its place, or if the adatom lies over 2 Å below where it would touch the slab from above (by covalent radii).", "doubts": ["Some of these results are doubtful; see the notes after them."], "energies_eV": {"barrier for hopping, in the easiest direction": {"r²SCAN+rVV10": 0.1, "rev-vdW-DF2": 0.109, "PBEsol": 0.095, "HSE06": 0.01}, "barrier for hopping, in any other direction": {"r²SCAN+rVV10": 0.12, "rev-vdW-DF2": 0.112, "PBEsol": 0.127, "HSE06": 0.095}, "adsorption energy": {"r²SCAN+rVV10": -0.305, "rev-vdW-DF2": -0.299, "PBEsol": -0.23, "HSE06+D3(BJ)": -0.436}}, "agreement_between_methods": ["The barrier for hopping spans 0.099 eV among these 4 methods, or 126% of their mean size.", "The adsorption energy spans 0.206 eV among these 4 methods, or 65% of their mean size.", "In rev-vdW-DF2 and HSE06 the saddle that is given here for another direction is the lower one, so there it gives the easiest direction's barrier.", "They agree on the sign of each energy that more than one of them gives."], "rates_per_second": {"about": "At 25, 100, 250 and 400 °C, for crossing one copy of that saddle from the site that its barrier counts from, by transition-state theory with no tunnelling or recrossing. Every method takes r²SCAN+rVV10's prefactors, which treat the adatom alone, on a held slab, as a quantum harmonic oscillator. The prefactors haven't been checked against measurements, and an error of 0.1 eV in a barrier changes a rate 49-fold at 25 °C and 5.6-fold at 400 °C.", "hopping, in the easiest direction": {"prefactor": "1.4e12, 1.4e12, 1.4e12, 1.4e12 (from vibrations of 0.6, 0.9 and 2.0 THz at the site, and 0.6 and 1.3 THz across the saddle)", "note": "The barrier is under 3 kT from 25 °C in HSE06, and from 100 °C in PBEsol, and from 250 °C in r²SCAN+rVV10 and rev-vdW-DF2. The motion is then no longer by separate hops, and the rate is only a scale.", "r²SCAN+rVV10": "2.8e10, 6.2e10, 1.5e11, 2.5e11", "rev-vdW-DF2": "2.0e10, 4.7e10, 1.2e11, 2.1e11", "PBEsol": "3.4e10, 7.2e10, 1.7e11, 2.7e11", "HSE06": "9.4e11, 1.0e12, 1.1e12, 1.2e12", "fastest_over_slowest": "47, 22, 9, 5.5"}, "hopping, in any other direction": {"prefactor": "1.4e12, 1.4e12, 1.4e12, 1.4e12 (assumed to be that for hopping in the easiest direction, so these rates may be tenfold off or more)", "note": "The barrier is under 3 kT from 100 °C in HSE06, and from 250 °C in r²SCAN+rVV10, rev-vdW-DF2 and PBEsol. The motion is then no longer by separate hops, and the rate is only a scale.", "r²SCAN+rVV10": "1.3e10, 3.3e10, 9.6e10, 1.7e11", "rev-vdW-DF2": "1.8e10, 4.2e10, 1.2e11, 2.0e11", "PBEsol": "9.9e9, 2.7e10, 8.3e10, 1.5e11", "HSE06": "3.4e10, 7.2e10, 1.7e11, 2.7e11", "fastest_over_slowest": "3.5, 2.7, 2, 1.7"}}, "routes_in_r²SCAN+rVV10": {"barrier for hopping, in the easiest direction": "On the corrected potential the route has 5 moves, of 3.1, 0.4, 1.0, 0.3 and 1.2 Å, and advances by (0.9, -4.8) Å.", "barrier for hopping, in any other direction": "On the corrected potential the route has 5 moves, of 1.2, 0.3, 1.0, 0.4 and 3.0 Å, and advances by (3.7, 3.2) Å."}, "sites_and_saddles_in_r²SCAN+rVV10": {"lowest site": {"nearest_neighbours_A": "1 O at 2.59, 1 Si at 3.65", "height_over_the_clean_slab's_outermost_atom_A": 2.55, "most_displaced_atom_of_the_slab": "O, by 0.03 Å", "adatom's_Bader_charge_e": 0.2, "adatom's_Hirshfeld_moment_muB": 0.87, "cell's_moment_muB": 1.0, "highest_filled_and_lowest_empty_level_at_the_sampled_k_points_from_the_vacuum_eV": {"r²SCAN+rVV10": [-3.13, -2.72], "HSE06+D3(BJ)": [-3.49, -2.51]}, "atoms_around_the_adatom_A": "Y 0.00 0.00 0.00; O 0.13 -0.57 -2.52; Si -1.15 -1.34 -3.19; Si 1.61 -0.85 -3.17; O -2.49 -0.67 -2.63; O 1.20 2.50 -2.64; O 2.64 0.31 -2.79; O -1.97 1.89 -2.79; O 2.11 -2.28 -2.63; O -1.05 -2.89 -2.79"}, "saddle of the hop in the easiest direction": {"energy_over_the_lowest_site_eV": 0.1, "nearest_neighbours_A": "1 O at 2.82, 1 O at 3.11, 1 Si at 3.47, 1 O at 3.54, 1 Si at 3.74", "height_over_the_clean_slab's_outermost_atom_A": 2.61, "most_displaced_atom_of_the_slab": "O, by 0.07 Å", "adatom's_Bader_charge_e": 0.2, "adatom's_Hirshfeld_moment_muB": 0.86, "cell's_moment_muB": 1.0, "highest_filled_and_lowest_empty_level_at_the_sampled_k_points_from_the_vacuum_eV": {"r²SCAN+rVV10": [-3.23, -2.73], "HSE06+D3(BJ)": [-3.6, -2.53]}, "adatom's_rough_share_of_the_motion_along_the_path": 0.99, "atoms_around_the_adatom_A": "Y 0.00 0.00 0.00; O -0.52 1.05 -2.57; O 1.46 -0.60 -2.68; Si 0.95 0.83 -3.24; O -1.72 -1.22 -2.85; Si -1.81 0.33 -3.25; O 1.98 1.99 -2.86"}, "saddle of the hop in another direction": {"energy_over_the_lowest_site_eV": 0.12, "nearest_neighbours_A": "1 O at 3.42, 1 O at 3.48, 1 Si at 3.95, 1 O at 4.04, 1 Si at 4.22", "height_over_the_clean_slab's_outermost_atom_A": 3.13, "most_displaced_atom_of_the_slab": "O, by 0.02 Å", "adatom's_Bader_charge_e": 0.13, "adatom's_Hirshfeld_moment_muB": 0.91, "cell's_moment_muB": 1.0, "highest_filled_and_lowest_empty_level_at_the_sampled_k_points_from_the_vacuum_eV": {"r²SCAN+rVV10": [-3.23, -2.48], "HSE06+D3(BJ)": [-3.6, -2.25]}, "adatom's_rough_share_of_the_motion_along_the_path": 1.0, "atoms_around_the_adatom_A": "Y 0.00 0.00 0.00; O -1.13 -0.45 -3.20; O 1.47 -0.35 -3.13; Si 0.21 -1.12 -3.78; O -0.63 2.12 -3.38; Si -1.67 0.97 -3.76"}, "other site 1": {"energy_over_the_lowest_site_eV": 0.022, "nearest_neighbours_A": "1 O at 2.71, 1 O at 2.84, 1 O at 2.90, 1 O at 3.47, 1 Si at 3.75", "height_over_the_clean_slab's_outermost_atom_A": 2.03, "most_displaced_atom_of_the_slab": "O, by 0.06 Å", "adatom's_Bader_charge_e": 0.32, "adatom's_Hirshfeld_moment_muB": 0.87, "cell's_moment_muB": 1.0, "highest_filled_and_lowest_empty_level_at_the_sampled_k_points_from_the_vacuum_eV": {"r²SCAN+rVV10": [-3.34, -3.05]}, "atoms_around_the_adatom_A": "Y 0.00 0.00 0.00; O 1.32 1.04 -2.13; O 0.29 -1.95 -2.05; O -1.79 0.45 -2.24; O -0.62 2.75 -2.01; Si 0.83 2.51 -2.66; O 2.80 -1.13 -2.30; O -2.34 -2.12 -2.13; Si 2.71 0.42 -2.69; Si -1.90 2.01 -2.67; Si 1.76 -2.29 -2.67; Si -0.98 -2.75 -2.68; Si -2.87 -0.69 -2.66"}, "other site 2": {"energy_over_the_lowest_site_eV": 0.031, "nearest_neighbours_A": "1 O at 2.66, 1 O at 2.78, 1 O at 3.13, 1 O at 3.54, 1 Si at 3.71", "height_over_the_clean_slab's_outermost_atom_A": 2.07, "most_displaced_atom_of_the_slab": "O, by 0.05 Å", "adatom's_Bader_charge_e": 0.3, "adatom's_Hirshfeld_moment_muB": 0.88, "cell's_moment_muB": 1.0, "highest_filled_and_lowest_empty_level_at_the_sampled_k_points_from_the_vacuum_eV": {"r²SCAN+rVV10": [-3.3, -3.04]}, "atoms_around_the_adatom_A": "Y 0.00 0.00 0.00; O 0.08 -1.66 -2.09; O 1.12 1.35 -2.16; O -1.99 0.75 -2.29; O 2.57 -0.83 -2.30; Si 1.56 -1.99 -2.71; Si 2.51 0.73 -2.72; O -2.54 -1.82 -2.17; O -0.83 3.09 -2.08; Si -1.20 -2.46 -2.73; Si 0.62 2.81 -2.71; Si -3.06 -0.39 -2.70; Si -2.10 2.31 -2.71"}, "other site 3": {"energy_over_the_lowest_site_eV": 0.132, "nearest_neighbours_A": "1 O at 3.53, 1 O at 4.04, 1 O at 4.11, 1 Si at 4.18, 1 Si at 4.19", "height_over_the_clean_slab's_outermost_atom_A": 3.3, "most_displaced_atom_of_the_slab": "O, by 0.02 Å", "adatom's_Bader_charge_e": 0.11, "adatom's_Hirshfeld_moment_muB": 0.91, "cell's_moment_muB": 1.0, "highest_filled_and_lowest_empty_level_at_the_sampled_k_points_from_the_vacuum_eV": {"r²SCAN+rVV10": [-3.24, -2.38]}, "atoms_around_the_adatom_A": "Y 0.00 0.00 0.00; O 0.37 -0.13 -3.50; O -2.12 -1.01 -3.30; O -1.05 2.07 -3.38; Si -0.66 -1.29 -3.92; Si 0.30 1.42 -3.94"}}, "in_the_other_searches": {"rev-vdW-DF2": {"lowest site": {"nearest_neighbours_A": "1 O at 2.53", "size_of_the_adatom's_moment_muB": 0.82}, "saddle of the easiest hop": {"nearest_neighbours_A": "1 O at 3.60, 1 O at 3.68, 1 Si at 4.13, 1 O at 4.21, 1 Si at 4.40", "size_of_the_adatom's_moment_muB": 0.93}}, "PBEsol": {"lowest site": {"nearest_neighbours_A": "1 O at 2.45", "size_of_the_adatom's_moment_muB": 0.81}, "saddle of the easiest hop": {"nearest_neighbours_A": "1 O at 2.57, 1 O at 2.91, 1 Si at 3.17, 1 O at 3.52, 1 Si at 3.62", "size_of_the_adatom's_moment_muB": 0.78}}}, "clean_surface": {"band_edges_on_a_Γ_centred_3x3_mesh_from_the_vacuum_eV": {"r²SCAN+rVV10": [-8.75, -2.25], "HSE06+D3(BJ)": [-9.68, -1.99]}, "the_same_at_the_k_points_of_the_adatom's_runs,_which_can_miss_the_edges": {"r²SCAN+rVV10": [-8.75, -2.25], "HSE06+D3(BJ)": [-9.68, -1.99]}}, "free_atom": {"moment_muB": {"r²SCAN+rVV10": 1.0, "rev-vdW-DF2": 1.0, "PBEsol": 1.0, "HSE06+D3(BJ)": 1.0}}, "notes_on_the_results": {"doubts": ["The search in r²SCAN+rVV10 and rev-vdW-DF2 ended with a site or path that DFT hadn't converged and that might change a barrier.", "For the saddle of the hop in the easiest direction, the program warned in HSE06+D3(BJ) that D3's coefficients switch near this geometry, which affects the adsorption energy."]}, "run_times": ["r²SCAN+rVV10 relaxation of a clean slab (126 atoms): 133 s on 16 vCPUs (AMD EPYC).", "search for sites and paths on the learned potential PET-MAD-S v1.6.0 (127 atoms): 468 s on 16 vCPUs (Intel Xeon).", "r²SCAN+rVV10 single points that steer the search in the DFT code, 33 runs (127 atoms): 110 to 1,409 s each on 16 vCPUs (AMD EPYC, AMD EPYC 9755, Intel Xeon, Intel Xeon 6975P-C, Intel Xeon Platinum 8488C).", "search for sites and paths on the learned potential PET-MAD-S v1.6.0, corrected to the DFT points so far, 33 runs (127 atoms): 441 to 9,504 s each on 16 vCPUs (AMD EPYC, Intel Xeon).", "r²SCAN+rVV10 points that settle a minimum, and its search for lower states, in the DFT code, 2 runs (127 atoms): 1,534 to 2,113 s each on 16 vCPUs (AMD EPYC).", "r²SCAN+rVV10 points that settle a saddle, and its search for lower states, in the DFT code, 11 runs (127 atoms): 762 to 11,944 s each on 16 vCPUs (AMD EPYC, Intel Xeon).", "r²SCAN+rVV10 single points that steer the search in the DFT code, 9 runs (127 atoms): 12 to 32 s each on one H100.", "r²SCAN+rVV10 points that settle a saddle, and its search for lower states, in the DFT code, 15 runs (127 atoms): 62 to 607 s each on one H100.", "r²SCAN+rVV10 points that settle a minimum, and its search for lower states, in the DFT code, 5 runs (127 atoms): 50 to 201 s each on one H100.", "r²SCAN+rVV10 single point of a clean slab, with the search for lower states, in the DFT code (126 atoms): 94 s on 16 vCPUs (AMD EPYC).", "r²SCAN+rVV10 states of a free atom in the DFT code (1 atoms): 90 s on 8 vCPUs (AMD EPYC).", "r²SCAN+rVV10 single point of a clean slab, for its band edges, in the DFT code (126 atoms): 9 s on one H200.", "r²SCAN+rVV10 single points for the adatom's vibrations in the DFT code, 3 runs (127 atoms): 35 to 41 s each on one H100.", "rev-vdW-DF2 relaxation of a clean slab, 2 runs (126 atoms): 51 to 111 s each on 16 vCPUs (AMD EPYC).", "rev-vdW-DF2 single point of a clean slab, with the search for lower states, in the DFT code (126 atoms): 117 s on 16 vCPUs (AMD EPYC).", "rev-vdW-DF2 states of a free atom in the DFT code (1 atoms): 54 s on 8 vCPUs (AMD EPYC 9755).", "rev-vdW-DF2 points that settle a saddle, and its search for lower states, in the DFT code, 27 runs (127 atoms): 40 to 642 s each on one H100.", "rev-vdW-DF2 points that settle a minimum, and its search for lower states, in the DFT code, 7 runs (127 atoms): 54 to 111 s each on one H100.", "rev-vdW-DF2 single points that steer the search in the DFT code, 42 runs (127 atoms): 14 to 41 s each on one H100.", "PBEsol relaxation of a clean slab, 2 runs (126 atoms): 35 to 86 s each on 16 vCPUs (AMD EPYC).", "PBEsol single point of a clean slab, with the search for lower states, in the DFT code (126 atoms): 106 s on 16 vCPUs (AMD EPYC).", "PBEsol states of a free atom in the DFT code (1 atoms): 20 s on 8 vCPUs (AMD EPYC 9755).", "PBEsol points that settle a saddle, and its search for lower states, in the DFT code, 13 runs (127 atoms): 51 to 219 s each on one H100.", "PBEsol points that settle a minimum, and its search for lower states, in the DFT code, 9 runs (127 atoms): 50 to 160 s each on one H100.", "PBEsol single points that steer the search in the DFT code, 42 runs (127 atoms): 12 to 75 s each on one H100.", "HSE06+D3(BJ) single point of a clean slab, with the search for lower states, in the DFT code (126 atoms): 33 s on one H200.", "HSE06+D3(BJ) states of a free atom in the DFT code (1 atoms): 75 s on 8 vCPUs (Intel Xeon 6975P-C).", "HSE06+D3(BJ) single point of a clean slab, for its band edges, in the DFT code (126 atoms): 13 s on one H100.", "HSE06+D3(BJ) single points, with the search for lower states, in the DFT code (127 atoms): 237 s on one H100."]}